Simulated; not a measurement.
{"formula": "Ce3Pm4YN8", "space_group": "R-3m", "property": "band gap", "method": {"name": "HSE06, without phonons or spin–orbit coupling", "program": "our DFT code", "known_error": "In our tests HSE06 left no gap in two magnets that are measured to have one of about 1 eV or more."}, "notes": ["The calculation keeps the crystal's symmetry, so it could miss a gap that needs orbitals or charges to order, or atoms to pair.", "The remaining notes are on the crystal's structure and ground state.", "Pm is calculated as trivalent, with its 4f electrons held in the core, so their moment and levels are left out. Its PAW file is pslibrary's, regenerated with an added f projector that was set by agreement with VASP.", "r²SCAN leaves the 4f electron of trivalent Ce at the Fermi level, which can make an insulator a metal. A partly filled 4f shell has several states in r²SCAN, and a calculation can end in one that is up to 0.1 eV per atom above the lowest.", "r²SCAN can give a metal moments that are too large, or that the real one lacks, and can choose the wrong order."], "caution": "Some of these results are doubtful; see the notes after them.", "structure": {"cell": {"a": 7.154, "c": 17.543}, "sites": [["Ce", "9d", 0.5, 0, 0.5], ["Pm", "3a", 0, 0, 0], ["Pm", "9e", 0.5, 0, 0], ["Y", "3b", 0, 0, 0.5], ["N", "6c", 0, 0, 0.2477], ["N", "18h", 0.167, 0.833, 0.0865]], "relaxed_in": "r²SCAN", "starting_structure": "a calculated one from the Alexandria database"}, "values": {"band_gap_eV": 0.0, "sizes_of_the_largest_moments_within_atomic_spheres_μB": {"Ce": 0.8}}, "ground_state": {"method": "r²SCAN", "program": "our DFT code", "energy_above_hull_meV_per_atom": 6, "band_gap_eV": 0.0, "magnetic_order_without_the_4f_moments_of_Pm": "antiferromagnetic", "kind_of_order_is_decided_in_this_method": false}, "notes_on_the_results": {"notes": ["HSE06's state is the lower of two that were found with the d or f orbitals filled differently, by 40 meV per atom.", "The remaining notes are on the crystal's structure and ground state.", "The magnetic order is undecided, since the lowest states are too close to rank with confidence."]}, "run_times": {"this_property": ["Our DFT code, HSE06 single point with band energies, 2 runs (32 atoms, 32 k-points, bands at 3 k-points, spin-polarised): 9.8 min to 2.0 h each on 32 vCPUs (Intel Xeon).", "Our DFT code, PBEsol+U single point, 2 runs (32 atoms, 4 k-points, spin-polarised): 56 to 93 s each on 4 vCPUs (Intel Xeon).", "Our DFT code, PBEsol+U search for the lowest filling of the orbitals (32 atoms, 4 k-points, spin-polarised, light settings): 16 min on 4 vCPUs (Intel Xeon).", "Together these used 70 vCPU-hours."]}}